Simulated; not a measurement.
{"film": "amorphous In–Si–Zn oxide (In:Si:Zn = 3:1:2)", "defect": "one added H", "series": "Added H atoms in amorphous In–Si–Zn oxide (In:Si:Zn = 3:1:2), from site to site", "method": "Plane-wave PAW DFT in our DFT code, at the one k-point (¼, ¼, ¼) and at the film's own fixed lattice. r²SCAN found the structures, with the middle of a smooth cutoff at 330 eV in the searches and then at 540 eV. HSE06, DD-PBE0 and HISS are single points at those structures, at 510 eV. DD-PBE0 has 1/ε∞ = 0.282 of exact exchange, by the film's calculated ε∞, and HISS is a double range-separated hybrid. An even number of electrons was relaxed without spin, and then tested for a lower magnetic state in r²SCAN, but in the hybrids only at saddles with a narrow gap. \"HSE06, relaxed\" is no single point, but has each structure converged again in HSE06. At each charge DFT relaxed starting structures about the site, and for a full shell that stayed there a learned potential proposed more. The lowest form at the site was taken, which needn't be the lowest in the cell. Where hops were searched, it then settled, step by step, into any lower minimum that it reaches with its electrons kept, either over less than 0.2 eV or, if that minimum is no hop away, by a way no higher than its lowest hop. Values are for the settled form unless they say otherwise. H was searched throughout one sphere, of radius 3.5 Å about an O, so its forms lie at different places. At +1 it's a hydroxyl. At −1 it was searched as H⁻ on metal, and separately as a hydroxyl beside two electrons that metals trap within 4.2 Å of the H, and a level takes the lower of those in each method unless it says otherwise. That second search mostly began by drawing two metals together as the O between them made way, or by making room for a lone pair on any Sn, Sb or Ge. It had no learned potential, hops or settling, so how fast its form arises is unknown, and charge 0 wasn't started from it. A hop moves an O or H by over 1.5 Å to another site, or changes what an H is bonded to. It keeps any trapped electrons at every minimum and saddle on its way, and in r²SCAN has a barrier back of at least 0.15 eV. Its barrier is r²SCAN's highest saddle over the start, with no zero-point energy or correction for images. Where it has several, those within 0.1 eV of that one were tested too, and some lower ones, as where its prefactor is large. Its rate adds the waiting time over any of them that lengthens the wait by a quarter or more in some method. An untested one may still be the slowest. A rate is along that one way, and counts no time in any minimum but the start. A hop's end may fall further. A single hop may be undone, so these aren't the activation energies of diffusion. Climbing-image nudged elastic bands (NEBs) ran towards the likeliest neighbouring minima. A saddle was sought at each hump, and any that converged was relaxed down both sides, until saddles, or NEBs with no hump, joined the two ends, or a few rounds had run. The lowest hops found are given, with each sort of end in turn. Rates are from harmonic transition-state theory with quantum modes and no thermal expansion, times Skodje and Truhlar's tunnelling factor for a parabolic barrier. A prefactor is one saddle's rate divided by exp(−barrier/kT), so it includes the zero-point energy, which the barrier leaves out. Every method's rate has r²SCAN's prefactor, in which any other mode within 15 cm⁻¹ of zero counts as 15. The modes are the whole cell's, at the lower cutoff. Structures and charges are r²SCAN's. A metal counts as bonded to O and to H within 2.65 and 2.45 Å for In, 2.15 and 1.95 Å for Si and 2.5 and 2.25 Å for Zn. A bond to O is broken or made if it passes that by 0.15 Å on both sides. Coordinates are in Å from the O, the vacant site, the H or the middle of two H.", "film's_making": "The film is modelled by 6 cubic and periodic cells of 145 atoms, with no surface and no hydrogen of their own. They're fully oxidised (In at +3, Si at +4, Zn at +2), so no cation dopes them, and they have no carriers. A learned potential cooled each from a melt, at 30 K/ps from 1,900 to 700 K, at no pressure. Its cations began mixed at random, and cells so small can't show whether they would separate. r²SCAN relaxed the cells to zero pressure, though a cube keeps a shear stress, mostly of 1 to 2 GPa, and aged them: it put a vacancy (neutral, and +2) or a proton at each O, or a hydride beside each metal atom, relaxed, undid that and relaxed again, and kept forms that were over 0.04 eV lower with no O–O or metal–metal bond. A wider search can still find lower ones. A sputtered or ALD film isn't made so, and its structure may differ.", "known_errors": "A random sample of defects was repeated, across some tens of amorphous oxides of In or Sn with various other cations. At the same structures, 55 r²SCAN barriers differed in VASP by 0.04 eV (root mean square; 5% of their mean). Against the RPA at the same structures, 227 barriers differed by 14% of their mean in r²SCAN, 8% in HSE06, 7% in DD-PBE0 and 18% in HISS (root mean squares). On average r²SCAN's were 7% lower, and HISS's 7% higher. The following tests are of the same methods in amorphous In–Ga–Zn oxides, and not in this film. At 34 sites r²SCAN's search was repeated with twice the effort and another seed. Of their 50 lowest barriers, 37 stayed within 0.05 eV. The rest moved by a median of 24%, and three several-fold, mostly as the defect began in another form. At the full cutoff and with opposite finite differences, 12 hops' r²SCAN prefactors moved by 0.08 of a decade (root mean square; 20%), but the harmonic approximation itself wasn't tested. Converged again in cells eight times as large, in r²SCAN at the lower cutoff, 61 barriers moved by 0.10 eV (root mean square; 12% of their mean), and most where the defect rearranges the film widely. Nine more had saddles whose filled level lay over r²SCAN's conduction edge or within 0.3 eV of it, and at least four of those ionised. Even with their electrons kept at the defect, the nine fell by 25% on average (17% in HSE06 at those structures), and two by over 75%. ", "lab_check": "Nothing that this method gives for defects in this film has been checked against measurements. Against six measured amorphous oxides with Sn or Mg, HSE06's gaps were on average 31% too narrow, and HISS's and DD-PBE0's 12 and 15% off (root mean squares). What follows is of the same method in oxides of In, Ga and Zn alone. We found no measurement of single hops in a film, or of H⁻'s, so only H⁺'s long-range diffusion was tested. For H⁺ in crystalline In₂O₃, HSE06's diffusivity at 450 °C was 6 times the measured one, within our bar of 30 times, but its activation energy was 44% (0.21 eV) too high, which misses our bar of 25%. In amorphous InGaZnO₄, HSE06's diffusivity (a geometric mean of eight cells) was off from four measured ones by a factor of 12 (from the logarithms' root mean square), within the bar of 30, being about 12 times too low at 100 °C and 19 times too high at 400. Its activation energy was 54% (0.44 eV) over the slope through those four, which misses the bar of 25%, and the other methods' were 46 to 68% over. The search was widened after the first comparison, in which HSE06 had a factor of 14 and 61%. The four are from one study, by way of a later paper's figure, of films rich in H whose ratio we took to be 1:1:1, and don't lie on one line: deuterium's slope up to 200 °C is 0.89 eV, and H's from 300 °C is 1.29. In crystalline ZnO, where we set no bar as measured slopes disagree, HSE06's diffusivity at 300 °C was about 85 times two measured ones, which traps may lower. Models of films' anneals and transistors' drift that were built on like calculations have missed their tests against measurements.", "cell": {"atoms": "In30 Si10 Zn20 O85", "side_Å": 12.18, "film's_density_g/cm³": 5.81}, "site": "cell 6, site 124, an O that was chosen at random, apart from its cell's others", "charges": [{"charge": "+1", "start": {"hydrogen_is": "a hydroxyl", "hydrogen": [{"nearest_O_Å": 0.973, "next_O_Å": 2.04, "between_those_O_Å": 2.91, "nearest_O's_metals": "In at 2.18 Å (6 O), In at 2.23 Å (6 O), In at 2.34 Å (6 O)", "Bader_charge_e": 0.58}]}, "search": "20 relaxations at neighbouring places, 33 NEBs and 36 saddles", "hops": [{"hop": "the proton moves to another O", "saddles_on_the_way": 1, "H_moves_Å": [2.2], "film's_change": {"furthest_move": "Zn by 1.06 Å", "move_over_0.5_Å": "1 Zn", "bonds_broken": "2 In–O and 1 Zn–O", "bonds_made": "1 Zn–O"}, "saddle": {"its_unstable_mode_moves_most": "H", "hydrogen": [{"nearest_O_Å": 1.135, "next_O_Å": 1.38, "between_those_O_Å": 2.51, "nearest_O's_metals": "Zn at 2.02 Å (4 O), Zn at 2.06 Å (4 O), Zn at 2.07 Å (4 O), Zn at 2.25 Å (5 O)", "Bader_charge_e": 0.61}], "atoms_within_3.5_Å_of_the_moving_H_xyz": "H 0.00 0.00 0.00; O -0.05 0.66 0.92; O -0.03 -0.87 -1.07; Zn -2.03 0.32 0.71; Zn 0.69 -1.27 1.82; Zn 1.52 1.77 0.19; O -1.24 -1.65 1.46; O 2.64 0.47 -0.57; In 2.09 -1.37 -1.30; In -1.54 -2.45 -0.53; O 0.40 2.86 -0.99; O 2.10 -2.23 0.74; Zn -0.37 1.19 2.90; O -3.09 -0.95 -0.43; In -0.47 -0.74 -3.20; O 2.14 -0.25 2.61; O 0.29 1.28 -3.15", "imaginary_wavenumber_cm⁻¹": 515}, "end": {"hydrogen_is": "a hydroxyl", "hydrogen": [{"nearest_O_Å": 0.974, "next_O_Å": 1.96, "between_those_O_Å": 2.91, "nearest_O's_metals": "Zn at 1.93 Å (4 O), Zn at 1.97 Å (4 O), Zn at 2.13 Å (4 O)", "Bader_charge_e": 0.61}]}, "end_over_the_start_eV": {"r²SCAN": 0.21, "HSE06": 0.18, "DD-PBE0": 0.18, "HISS": 0.19, "HSE06, relaxed": 0.18}, "barrier_eV": {"r²SCAN": 0.63, "HSE06": 0.66, "DD-PBE0": 0.68, "HISS": 0.75, "HSE06, relaxed": 0.65}, "barrier's_range_across_methods": {"eV": 0.12, "percent_of_their_mean": 18}, "zero-point_change_eV": -0.14, "rates": {"100 °C": {"prefactor_THz": 740.0, "log10_of_the_rate_per_second": {"r²SCAN": 6.3, "HSE06": 6.0, "DD-PBE0": 5.7, "HISS": 4.7, "HSE06, relaxed": 6.1}, "range_in_decades": 1.6, "H's_rate_over_D's": 3.2}, "250 °C": {"prefactor_THz": 270.0, "log10_of_the_rate_per_second": {"r²SCAN": 8.3, "HSE06": 8.1, "DD-PBE0": 7.9, "HISS": 7.2, "HSE06, relaxed": 8.2}, "range_in_decades": 1.1, "H's_rate_over_D's": 2.4}, "400 °C": {"prefactor_THz": 150.0, "log10_of_the_rate_per_second": {"r²SCAN": 9.5, "HSE06": 9.3, "DD-PBE0": 9.1, "HISS": 8.6, "HSE06, relaxed": 9.3}, "range_in_decades": 0.9, "H's_rate_over_D's": 2.0}}}, {"hop": "the proton moves to another O", "saddles_on_the_way": 3, "H_moves_Å": [3.12], "film's_change": {"furthest_move": "Zn by 0.75 Å", "move_over_0.5_Å": "1 Zn", "bonds_broken": "1 Zn–O"}, "saddle": {"its_unstable_mode_moves_most": "H", "hydrogen": [{"nearest_O_Å": 1.175, "next_O_Å": 1.26, "between_those_O_Å": 2.43, "nearest_O's_metals": "Zn at 1.92 Å (4 O), Zn at 1.97 Å (3 O), Zn at 2.11 Å (4 O), Zn at 2.49 Å (5 O)", "Bader_charge_e": 0.6}], "atoms_within_3.5_Å_of_the_moving_H_xyz": "H 0.00 0.00 0.00; O 0.38 1.11 -0.09; O -0.23 -1.24 0.07; Zn 1.67 -0.93 0.54; Zn -1.14 1.31 -1.32; Zn 0.19 1.79 1.70; O 0.72 -0.42 -2.57; In -0.76 -1.89 -1.93; O -2.23 -0.27 -1.82; Zn -0.59 -2.45 1.53; Zn 2.09 2.00 -0.96; O 2.99 0.27 1.23; O 0.70 0.69 3.23; O 1.34 -2.13 2.25", "imaginary_wavenumber_cm⁻¹": 675}, "end": {"hydrogen_is": "a hydroxyl", "hydrogen": [{"nearest_O_Å": 0.964, "next_O_Å": 2.37, "between_those_O_Å": 2.83, "nearest_O's_metals": "Zn at 1.96 Å (4 O), Zn at 2.12 Å (5 O), In at 2.24 Å (6 O)", "Bader_charge_e": 0.55}]}, "end_over_the_start_eV": {"r²SCAN": 0.08, "HSE06": 0.07, "DD-PBE0": 0.06, "HISS": 0.07, "HSE06, relaxed": 0.07}, "barrier_eV": {"r²SCAN": 0.67, "HSE06": 0.66, "DD-PBE0": 0.68, "HISS": 0.75, "HSE06, relaxed": 0.66}, "barrier's_range_across_methods": {"eV": 0.09, "percent_of_their_mean": 14}, "zero-point_change_eV": -0.13, "other_saddles_that_slow_it": [{"over_r²SCAN's_highest_eV": {"r²SCAN": -0.02, "HSE06": -0.02, "DD-PBE0": -0.03, "HISS": -0.08}, "imaginary_wavenumber_cm⁻¹": 78, "zero-point_change_eV": 0.0, "prefactor_THz": {"100 °C": 7.7, "250 °C": 7.8, "400 °C": 7.8}}, {"over_r²SCAN's_highest_eV": {"r²SCAN": -0.04, "HSE06": 0.0, "DD-PBE0": 0.0, "HISS": 0.0}, "imaginary_wavenumber_cm⁻¹": 515, "zero-point_change_eV": -0.14, "prefactor_THz": {"100 °C": 740.0, "250 °C": 270.0, "400 °C": 150.0}}], "rates": {"100 °C": {"prefactor_THz": 1200.0, "log10_of_the_rate_per_second": {"r²SCAN": 4.0, "HSE06": 4.2, "DD-PBE0": 4.1, "HISS": 3.8, "HSE06, relaxed": 4.2}, "range_in_decades": 0.4, "H's_rate_over_D's": 1.1}, "250 °C": {"prefactor_THz": 440.0, "log10_of_the_rate_per_second": {"r²SCAN": 6.6, "HSE06": 6.7, "DD-PBE0": 6.6, "HISS": 6.3, "HSE06, relaxed": 6.7}, "range_in_decades": 0.3, "H's_rate_over_D's": 1.1}, "400 °C": {"prefactor_THz": 250.0, "log10_of_the_rate_per_second": {"r²SCAN": 8.0, "HSE06": 8.0, "DD-PBE0": 8.0, "HISS": 7.8, "HSE06, relaxed": 8.0}, "range_in_decades": 0.3, "H's_rate_over_D's": 1.1}}, "notes": ["Its rates, and H's over D's (in r²SCAN), count the other saddles given too, while the barrier and the prefactor beside them are those of r²SCAN's highest alone. A height over it is from single points at both saddles, as the search left them, with spin tested only at a narrow gap. Relaxed HSE06 takes HSE06's."]}, {"hop": "the proton moves to another O", "saddles_on_the_way": 2, "H_moves_Å": [4.5], "film's_change": {"furthest_move": "In by 0.35 Å", "bonds_broken": "1 In–O"}, "saddle": {"its_unstable_mode_moves_most": "H", "hydrogen": [{"nearest_O_Å": 0.961, "next_O_Å": 2.25, "between_those_O_Å": 2.73, "nearest_O's_metals": "Si at 1.65 Å (4 O), In at 2.30 Å (5 O)", "Bader_charge_e": 0.61}], "atoms_within_3.5_Å_of_the_moving_H_xyz": "H 0.00 0.00 0.00; O -0.64 -0.10 0.71; O 1.51 -1.66 0.09; Si -1.20 1.29 1.42; Zn 2.24 0.06 -0.80; O -1.71 0.63 -1.79; O 2.12 1.56 0.44; In -1.47 -2.23 0.52; O -1.17 -2.05 -1.51; O -1.02 2.60 0.48; O 1.61 0.43 -2.54; Si -1.73 -0.85 -2.47; O -0.48 1.52 2.84; O -2.83 1.05 1.50; Si 1.66 -2.85 -1.04; In 0.77 3.39 -0.27", "imaginary_wavenumber_cm⁻¹": 456}, "end": {"hydrogen_is": "a hydroxyl", "hydrogen": [{"nearest_O_Å": 1.022, "next_O_Å": 1.49, "between_those_O_Å": 2.5, "nearest_O's_metals": "Si at 1.67 Å (4 O), In at 2.25 Å (6 O)", "Bader_charge_e": 0.65}]}, "end_over_the_start_eV": {"r²SCAN": 0.17, "HSE06": 0.13, "DD-PBE0": 0.14, "HISS": 0.16, "HSE06, relaxed": 0.13}, "barrier_eV": {"r²SCAN": 0.76, "HSE06": 0.75, "DD-PBE0": 0.75, "HISS": 0.8, "HSE06, relaxed": 0.74}, "barrier's_range_across_methods": {"eV": 0.07, "percent_of_their_mean": 9}, "zero-point_change_eV": -0.02, "rates": {"100 °C": {"prefactor_THz": 32.0, "log10_of_the_rate_per_second": {"r²SCAN": 3.2, "HSE06": 3.4, "DD-PBE0": 3.3, "HISS": 2.6, "HSE06, relaxed": 3.5}, "range_in_decades": 0.9, "H's_rate_over_D's": 1.5}, "250 °C": {"prefactor_THz": 31.0, "log10_of_the_rate_per_second": {"r²SCAN": 6.2, "HSE06": 6.3, "DD-PBE0": 6.3, "HISS": 5.7, "HSE06, relaxed": 6.4}, "range_in_decades": 0.6, "H's_rate_over_D's": 1.4}, "400 °C": {"prefactor_THz": 32.0, "log10_of_the_rate_per_second": {"r²SCAN": 7.8, "HSE06": 7.9, "DD-PBE0": 7.9, "HISS": 7.5, "HSE06, relaxed": 8.0}, "range_in_decades": 0.5, "H's_rate_over_D's": 1.4}}}]}, {"charge": "−1", "start": {"hydrogen_is": "H on metal", "hydrogen": [{"nearest_O_Å": 2.666, "its_metals": "In at 1.79 Å (4 O), In at 2.35 Å (5 O)", "Bader_charge_e": -0.41}]}, "search": "22 relaxations at neighbouring places, 14 NEBs and 17 saddles", "ionising": "It can give electrons to the conduction band, as it becomes a hydroxyl. In r²SCAN the lowest such way found has its top 0.84 eV over the start. That is only an upper bound, and has no rate, since the band lies well over its true edge at this k-point.", "hops": [{"hop": "from H on metal to a hydroxyl", "saddles_on_the_way": 1, "H_moves_Å": [1.74], "film's_change": {"furthest_move": "O by 0.94 Å", "move_over_0.5_Å": "2 O", "bonds_broken": "3 In–O and 2 Zn–O", "bonds_made": "2 In–O"}, "saddle": {"its_unstable_mode_moves_most": "H", "hydrogen": [{"nearest_O_Å": 1.448, "next_O_Å": 2.69, "between_those_O_Å": 3.29, "nearest_O's_metals": "Zn at 1.96 Å (4 O), Zn at 2.01 Å (4 O), In at 2.13 Å (5 O)", "its_metals": "In at 1.87 Å (3 O)", "Bader_charge_e": 0.02}], "atoms_within_3.5_Å_of_the_moving_H_xyz": "H 0.00 0.00 0.00; O -0.12 1.20 0.80; In 0.63 -1.69 -0.49; Zn 1.88 1.28 0.80; Zn -0.63 2.31 -0.74; In -0.19 0.17 2.67; O 2.57 0.19 -0.79; O -1.22 -2.53 0.42; O 1.92 0.07 2.35; O 0.85 2.21 -1.96; O -2.30 1.61 -1.55; O -3.03 -0.85 -0.68; In 1.81 0.38 -2.86; O 1.47 -2.89 1.13; O -2.32 -0.42 2.56", "imaginary_wavenumber_cm⁻¹": 901}, "end": {"hydrogen_is": "a hydroxyl", "hydrogen": [{"nearest_O_Å": 0.991, "next_O_Å": 2.92, "between_those_O_Å": 3.14, "nearest_O's_metals": "Zn at 2.06 Å (4 O), Zn at 2.09 Å (4 O), In at 2.23 Å (5 O)", "Bader_charge_e": 0.51}], "trapped_electrons": {"of_the_highest_filled_level": "In with 3 O has 25% (and gains 0.81 e)"}}, "end_over_the_start_eV": {"r²SCAN": 0.28, "HSE06": 0.26, "DD-PBE0": 0.31, "HISS": 0.49, "HSE06, relaxed": 0.24}, "barrier_eV": {"r²SCAN": 0.83, "HSE06": 0.87, "DD-PBE0": 0.9, "HISS": 1.02, "HSE06, relaxed": 0.87}, "barrier's_range_across_methods": {"eV": 0.19, "percent_of_their_mean": 21}, "zero-point_change_eV": -0.05, "rates": {"100 °C": {"prefactor_THz": 140.0, "log10_of_the_rate_per_second": {"r²SCAN": 3.0, "HSE06": 2.4, "DD-PBE0": 2.0, "HISS": 0.4, "HSE06, relaxed": 2.4}, "range_in_decades": 2.6, "H's_rate_over_D's": 2.3}, "250 °C": {"prefactor_THz": 79.0, "log10_of_the_rate_per_second": {"r²SCAN": 5.9, "HSE06": 5.5, "DD-PBE0": 5.2, "HISS": 4.1, "HSE06, relaxed": 5.6}, "range_in_decades": 1.8, "H's_rate_over_D's": 1.8}, "400 °C": {"prefactor_THz": 62.0, "log10_of_the_rate_per_second": {"r²SCAN": 7.6, "HSE06": 7.3, "DD-PBE0": 7.0, "HISS": 6.2, "HSE06, relaxed": 7.3}, "range_in_decades": 1.4, "H's_rate_over_D's": 1.6}}, "notes": ["At the end, in r²SCAN, the highest filled level lies over the conduction edge or within 0.3 eV of it, so in a larger cell the band may take its electrons."]}, {"hop": "H moves among the metals", "saddles_on_the_way": 2, "H_moves_Å": [3.99], "film's_change": {"furthest_move": "O by 0.77 Å", "move_over_0.5_Å": "4 O and 1 In", "bonds_broken": "3 In–O and 2 Zn–O", "bonds_made": "2 In–O"}, "saddle": {"its_unstable_mode_moves_most": "H", "hydrogen": [{"nearest_O_Å": 2.162, "its_metals": "In at 1.74 Å (3 O)", "Bader_charge_e": -0.35}], "atoms_within_3.5_Å_of_the_moving_H_xyz": "H 0.00 0.00 0.00; In 1.01 1.35 -0.42; O -0.83 -1.81 0.84; In 0.27 0.60 2.45; O -0.16 2.28 1.12; O -0.48 0.21 -2.50; O 2.18 0.82 1.35; O -2.79 -0.13 0.06; O 0.61 -2.43 -1.25; Si 0.33 -2.86 0.32; Si -2.36 -1.74 0.27; In -2.28 1.18 -1.87; O 1.81 -2.49 0.96; O 2.48 1.37 -1.82; O -1.84 0.58 2.78; In -2.39 1.98 1.34; In -0.83 -1.93 -2.67", "imaginary_wavenumber_cm⁻¹": 104}, "end": {"hydrogen_is": "H on metal", "hydrogen": [{"nearest_O_Å": 2.081, "its_metals": "In at 1.83 Å (4 O), In at 1.97 Å (5 O)", "Bader_charge_e": -0.4}]}, "end_over_the_start_eV": {"r²SCAN": 0.67, "HSE06": 0.63, "DD-PBE0": 0.62, "HISS": 0.6, "HSE06, relaxed": 0.62}, "barrier_eV": {"r²SCAN": 0.84, "HSE06": 0.84, "DD-PBE0": 0.86, "HISS": 0.91, "HSE06, relaxed": 0.83}, "barrier's_range_across_methods": {"eV": 0.08, "percent_of_their_mean": 10}, "zero-point_change_eV": -0.01, "rates": {"100 °C": {"prefactor_THz": 8.4, "log10_of_the_rate_per_second": {"r²SCAN": 1.5, "HSE06": 1.5, "DD-PBE0": 1.4, "HISS": 0.6, "HSE06, relaxed": 1.7}, "range_in_decades": 1.1, "H's_rate_over_D's": 1.0}, "250 °C": {"prefactor_THz": 8.6, "log10_of_the_rate_per_second": {"r²SCAN": 4.8, "HSE06": 4.8, "DD-PBE0": 4.7, "HISS": 4.2, "HSE06, relaxed": 5.0}, "range_in_decades": 0.8, "H's_rate_over_D's": 1.0}, "400 °C": {"prefactor_THz": 8.7, "log10_of_the_rate_per_second": {"r²SCAN": 6.6, "HSE06": 6.6, "DD-PBE0": 6.5, "HISS": 6.1, "HSE06, relaxed": 6.7}, "range_in_decades": 0.6, "H's_rate_over_D's": 1.0}}}]}], "note_on_the_runs": "A run of rough relaxations has up to four, with the time of all and the steps of the longest.", "run_times": ["rough r²SCAN relaxations of a search, in our DFT code, 11 runs (146 atoms): 163 to 1,435 s each on 4 vCPUs (AMD EPYC, Intel Xeon).", "rough r²SCAN bands, with their saddles and descents, in our DFT code, 47 runs (146 atoms): 91 to 5,384 s each on 4 vCPUs (AMD EPYC, Intel Xeon).", "r²SCAN saddle search and single point, in our DFT code, 6 runs (146 atoms): 182 to 630 s each on 8 vCPUs (AMD EPYC, Intel Xeon).", "single points in HSE06, DD-PBE0, HISS, with the search for lower states, in our DFT code, 9 runs (146 atoms): 34 to 52 s each on one H100.", "HSE06 saddle search and single point, in our DFT code, 5 runs (146 atoms): 28 to 34 s each on one H100.", "r²SCAN relaxation and single point, in our DFT code, 5 runs (146 atoms): 170 to 451 s each on 8 vCPUs (AMD EPYC, Intel Xeon).", "single points in HSE06, DD-PBE0, HISS, with the search for lower states, in our DFT code (146 atoms): 915 s on 16 vCPUs (Intel Xeon).", "HSE06 relaxation and single point, in our DFT code, 2 runs (146 atoms): 260 to 298 s each on 16 vCPUs (AMD EPYC).", "the whole cell's rough r²SCAN force constants, by finite differences, in our DFT code, 2 runs (146 atoms): 2,192 to 2,624 s each on 16 vCPUs (AMD EPYC).", "the whole cell's rough r²SCAN force constants, by finite differences, in our DFT code, 7 runs (146 atoms): 119 to 155 s each on one H100.", "HSE06 relaxation and single point, in our DFT code, 3 runs (146 atoms): 24 to 39 s each on one H100.", "single points in r²SCAN, HSE06, DD-PBE0, HISS, with the search for lower states, in our DFT code, 5 runs (146 atoms): 37 to 66 s each on one H100."]}